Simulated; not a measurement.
{"formula": "La3MnGaS7", "space_group": "P6_3", "property": "electronic permittivity and Born charges", "method": {"name": "HSE06 perturbation theory, with the ions held, on the structure from r²SCAN, in its magnetic order", "program": "dft", "known_error": "In our tests of HSE06 on 15 magnetic insulators, beside four in which it gave no value or didn't finish, the electronic permittivity was typically 6% from the measured one, and no crystal's mean error was much over 10%, except in two compounds of Eu, whose values were 20 and 51% too high."}, "notes": ["The indices and the reflectance, at normal incidence, hold well below the gap and above the vibrations, and the polarisability is by Clausius and Mossotti's relation. A single permittivity is a mean over directions, and the single index and the reflectance follow from the mean electronic permittivity. The principal indices are listed lowest first, and the birefringence is their spread.", "Tensors have x along a and y in the plane of a and b, and a Born tensor is that of the atom at its site's listed position, with a row for each direction of the field. An element's sites are numbered in the structure's order.", "The structure's stability wasn't tested in HSE06.", "The remaining notes are on the crystal's structure and ground state.", "r²SCAN can choose the wrong magnetic order, or give one to a crystal that really has none."], "caution": "Some of these results are doubtful; see the notes after them.", "values": {"electronic_permittivity": 6.26, "refractive_index": 2.5, "principal_refractive_indices": [2.495, 2.495, 2.514], "birefringence": 0.019, "reflectance_below_the_gap": 0.184, "electronic_polarisability_Å3_per_formula_unit": 42.1, "electronic_permittivity_tensor": [[6.23, 0, 0], [0, 6.23, 0], [0, 0, 6.32]], "born_charges_e": [{"site": "La", "mean": 4.22, "tensor": [[3.69, -0.17, -0.35], [-0.08, 5.19, -0.55], [-0.28, -0.11, 3.79]]}, {"site": "Mn", "mean": 2.22, "tensor": [[1.95, -0.03, 0], [0.03, 1.95, 0], [0, 0, 2.76]]}, {"site": "Ga", "mean": 2.62, "tensor": [[2.43, 0.1, 0], [-0.1, 2.43, 0], [0, 0, 3.02]]}, {"site": "S1", "mean": -2.4, "tensor": [[-2.22, -0.02, 0], [0.02, -2.22, 0], [0, 0, -2.74]]}, {"site": "S2", "mean": -2.64, "tensor": [[-2.83, -0.05, -0.08], [-0.17, -2.24, 0.22], [-0.01, 0.16, -2.84]]}, {"site": "S3", "mean": -2.4, "tensor": [[-2.77, 0.22, -0.26], [0.28, -2.47, 0.18], [-0.35, 0.16, -1.96]]}]}, "structure": {"cell": {"a": 10.266, "c": 6.068}, "sites": [["La", "6c", 0.1394, 0.3748, 0], ["Mn", "2a", 0, 0, 0.2186], ["Ga", "2b", "1/3", "2/3", 0.5814], ["S", "2b", "1/3", "2/3", 0.2131], ["S", "6c", 0.0883, 0.2334, 0.4602], ["S", "6c", 0.1003, 0.5823, 0.7291]], "relaxed_in": "r²SCAN", "starting_structure": "a measured one from the Crystallography Open Database"}, "ground_state": {"method": "r²SCAN", "program": "dft", "energy_above_hull_meV_per_atom": 0, "magnetic_order": "antiferromagnetic"}, "notes_on_the_results": {"notes": ["The field's k-mesh was a little too coarse. So HSE06's response is corrected by half of the change that PBEsol+U shows from that mesh to a converged one, since HSE06's electronic permittivity changed by about that share in our tests. Uncorrected, the mean electronic permittivity is 6.17.", "The remaining notes are on the crystal's structure and ground state.", "Without a U, the gap in r²SCAN of a compound with moments on an open d shell can be several times too narrow."]}, "run_times": {"this_property": ["HSE06 single point (24 atoms, 12 k-points, spin-polarised): 58 s on 16 vCPUs (AMD EPYC).", "HSE06 DFPT permittivity and Born charges with their ground state (24 atoms, 12 k-points, spin-polarised): 48 min on 32 vCPUs (Intel Xeon).", "PBEsol+U single point (24 atoms, 36 k-points, spin-polarised): 56 s on 4 vCPUs (AMD EPYC).", "PBEsol+U single point (24 atoms, 96 k-points, spin-polarised): 25 s on 16 vCPUs (AMD EPYC).", "PBEsol+U single point with band energies, 3 runs (24 atoms, 96 k-points, spin-polarised): from 58 s (bands at 31 k-points) to 71 s (bands at 42 k-points) on 16 vCPUs (AMD EPYC), summing to 3.2 min.", "PBEsol+U DFPT permittivity and Born charges with their ground state (24 atoms, 12 k-points, spin-polarised): 2.1 min on 16 vCPUs (AMD EPYC).", "PBEsol+U DFPT permittivity and Born charges with their ground state (24 atoms, 45 k-points, 288-point k-mesh for the field's response in a reduced basis, spin-polarised): 18 min on 32 vCPUs (Intel Xeon).", "Together these used 37 vCPU-hours."]}}